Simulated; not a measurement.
{"reaction": "AlF3 → AlF2 + F", "what": "Loss of F from aluminium trifluoride as a radical, in the gas", "about": "Each species is calculated as one uncharged molecule in vacuum, in its lowest form found, whatever its form in a real solid, liquid or vapour. Molecules are chosen to fill series, and some have never been made.", "series": ["Loss of F from MF3 as a radical, in the gas", "Loss of X from AlF2X as a radical, in the gas", "Loss of X from AlX3 as a radical, in the gas", "Loss of F from AlF2Z as a radical, in the gas", "Loss of F from AlFZ2 as a radical, in the gas", "Loss of F from AlFₙMe₃₋ₙ as a radical, in the gas", "Loss of F from AlFₙ(OH)₃₋ₙ as a radical, in the gas", "Loss of F from AlFₙCl₃₋ₙ as a radical, in the gas", "Loss of F from AlFₙH₃₋ₙ as a radical, in the gas", "Loss of F from AlFₙ as a radical, in the gas"], "method": {"program": "The DFT code, in Gaussian basis sets, with all electrons and scalar relativity (X2C).", "structures": "Shapes, conformers and spins were searched with the learned potential OrbMol-v2. The lowest few of each spin were then relaxed in PBE0-D3(BJ), which also gave the harmonic vibrations. That used x2c-TZVPPall on C and H, and the energies' basis on other atoms.", "energies": "Single points on those structures, each with a search for lower electronic states, in x2c-TZVPPall (quadruple zeta from K on) with added diffuse functions, and with no counterpoise correction. Open shells are unrestricted, and so is a singlet where that lowers it. Each species has the spin that is lowest in ωB97M-V, which is the main method. ωB97M(2) is a double hybrid.", "CCSD(T)": "On restricted Hartree–Fock orbitals, in x2c-TZVPPall, plus MP2's change on going to x2c-QZVPPall with added diffuse functions. Hf to Hg instead have cc-pwCVTZ-PP and cc-pwCVQZ-PP, with core potentials. The valence is correlated, with any shells just under it, and the rest is frozen. It isn't extrapolated to a complete basis.", "thermal_terms": "An ideal gas at 1 bar, of rigid rotors with PBE0-D3(BJ)'s unscaled harmonic vibrations. The entropy of modes under about 100 cm⁻¹ is damped by Grimme's formula. Only one conformer counts, so entropies and free energies of floppy molecules are rough. All the methods share these terms, and the spin–orbit shift.", "charges_and_bond_orders": "Intrinsic charges and spin populations come from the DFT code's own form of intrinsic atomic orbitals, and bond orders are Wiberg–Mayer indices in similar orbitals.", "spin_orbit_coupling": "Only degenerate radicals' first-order lowering is counted, from their PBE0 orbitals, or for a free atom from the DFT code's built-in PBE atom."}, "check_against_measurements": "This reaction counts as unchecked, as the check had too few cases like it. On 36 measured main-group bond enthalpies (nearly all to H, halogens or alkyls, and none of them to Ga or In), ωB97M-V is off by a mean of 10 kJ/mol (3.1%), and passes the marks that were set beforehand.", "check_of_the_search": "Of 139 random reactions that were searched again, with 2.5 times the effort and other random starts, 0 of 263 species and 2 of 32 saddles came out over 4 kJ/mol lower. The largest fall in a barrier was 41 kJ/mol (13%). The reaction enthalpies moved by a mean of 0.1 kJ/mol (0.04%). That leaves out 1 whose repeat hadn't ended.", "products_less_reactants": {"enthalpy_at_298_K_kJ_per_mol": {"ωB97M-V": 644.4, "PBE0-D3(BJ)": 616.8, "r²SCAN-D4": 629.1, "ωB97M(2)": 632.5, "CCSD(T)": 647.5}, "agreement": "The 5 values agree on its sign. They span 31 kJ/mol, or 5% of ωB97M-V's.", "its_parts_kJ_per_mol": {"ωB97M-V electronic energy": 651.1, "spin–orbit shift": -1.7, "PBE0-D3(BJ) zero-point energy": -9.1, "heating to 298 K": 4.0}, "PBE0-D3(BJ)_entropy_at_298_K_J_per_mol_K": 147, "ωB97M-V_Gibbs_energy_at_1_bar_kJ_per_mol": {"298 K": 601, "500 K": 571, "700 K": 541}, "D3(BJ)_dispersion's_part_of_PBE0's_value_kJ_per_mol": 1.0}, "the_broken_bond_in_PBE0-D3(BJ)": {"ligand": "F", "distances_Å": {"Al–F": 1.629}, "bond_order": 0.67, "relaxed_force_constant_N_per_m": 509, "ligand's_intrinsic_charge_e": -0.6, "ligand's_Bader_charge_e": -0.86, "electronic_energy_to_part_the_unrelaxed_fragments_kJ_per_mol": 624, "their_relaxation_afterwards_kJ_per_mol": {"the rest": -1, "the ligand": 0}}, "ceilings_on_the_rate": {"method": "A rough ceiling, as no path was searched: the equilibrium constant, times the rate at which the two products would rejoin if every collision of hard spheres 5 Å across did so, and at most kT/h. A barrier to rejoining, a change of spin or the need to line up makes the real rate lower, perhaps by powers of ten. It's the forward rate alone, in the high-pressure limit, so a small molecule at a reactor's pressure can be far slower, and a surface far faster. The rates aren't checked against measurements, and an error of 10 kJ/mol changes one 8-fold at 300 °C. The methods share their entropies, whose error can be tenfold too, and isn't in the spread.", "200 °C": {"log10_of_the_rate_per_s": {"ωB97M-V": -53.5, "PBE0-D3(BJ)": -50.4, "r²SCAN-D4": -51.8, "ωB97M(2)": -52.1, "CCSD(T)": -53.8}, "spread_across_methods_in_powers_of_ten": 3.4, "in_ωB97M-V": {"set_by": "the products' parting", "ΔH_kJ_per_mol": 645, "log10_of_the_prefactor_of_exp(−ΔH/RT)_per_s": 17.8}}, "300 °C": {"log10_of_the_rate_per_s": {"ωB97M-V": -41.1, "PBE0-D3(BJ)": -38.5, "r²SCAN-D4": -39.7, "ωB97M(2)": -40.0, "CCSD(T)": -41.4}, "spread_across_methods_in_powers_of_ten": 2.8, "in_ωB97M-V": {"set_by": "the products' parting", "ΔH_kJ_per_mol": 645, "log10_of_the_prefactor_of_exp(−ΔH/RT)_per_s": 17.7}}, "400 °C": {"log10_of_the_rate_per_s": {"ωB97M-V": -32.4, "PBE0-D3(BJ)": -30.2, "r²SCAN-D4": -31.2, "ωB97M(2)": -31.4, "CCSD(T)": -32.6}, "spread_across_methods_in_powers_of_ten": 2.4, "in_ωB97M-V": {"set_by": "the products' parting", "ΔH_kJ_per_mol": 645, "log10_of_the_prefactor_of_exp(−ΔH/RT)_per_s": 17.7}}}, "species": [{"species": "AlF3", "name": "aluminium trifluoride", "formula": "AlF3", "spin": "singlet", "starts_relaxed": {"by the learned potential": 16, "by DFT, until clearly higher": 3}, "in_PBE0-D3(BJ)": {"bonds_to_the_centre": [{"ligand": "F", "count": 3, "distances_Å": {"Al–F": 1.629}, "bond_order": 0.67, "relaxed_force_constant_N_per_m": 509, "ligand's_intrinsic_charge_e": -0.6}], "angles_degrees": {"F–Al–F": [120]}, "centre's_charge_e": {"intrinsic": 1.81, "Bader": 2.57}, "dipole_moment_D": 0.0, "highest_filled_level_eV": -11.77, "orbital_gap_eV": 10.07, "zero_point_energy_kJ_per_mol": 20.3, "entropy_at_298_K_J_per_mol_K": 278, "strongest_harmonic_infrared_bands_[cm⁻¹,km/mol]": [[246, 67], [298, 140], [957, 382]], "atoms_Å": "Al 0.000 0.000 0.000; F 0.322 0.973 -1.266; F 1.155 -0.307 1.106; F -1.477 -0.667 0.160"}}, {"species": "AlF2", "name": "aluminium difluoride", "formula": "AlF2", "spin": "doublet", "⟨S²⟩_in_ωB97M-V": 0.751, "starts_relaxed": {"by the learned potential": 8, "by DFT, until clearly higher": 3}, "in_PBE0-D3(BJ)": {"bonds_to_the_centre": [{"ligand": "F", "count": 2, "distances_Å": {"Al–F": 1.647}, "bond_order": 0.69, "relaxed_force_constant_N_per_m": 449, "ligand's_intrinsic_charge_e": -0.61}], "angles_degrees": {"F–Al–F": [120]}, "centre's_charge_e": {"intrinsic": 1.21, "Bader": 1.78}, "centre's_intrinsic_spin_population": 0.9, "dipole_moment_D": 1.82, "highest_filled_level_eV": -7.08, "orbital_gap_eV": 3.69, "zero_point_energy_kJ_per_mol": 11.2, "entropy_at_298_K_J_per_mol_K": 266, "strongest_harmonic_infrared_bands_[cm⁻¹,km/mol]": [[230, 36], [748, 71], [897, 154]], "atoms_Å": "Al 0.000 0.000 0.000; F -0.377 0.894 1.331; F 1.577 -0.243 -0.406"}}, {"species": "F", "name": "fluorine atom", "formula": "F", "smiles": "[F]", "spin": "doublet", "⟨S²⟩_in_ωB97M-V": 0.752}], "run_times": ["search over shapes, conformers and spins, with the learned potential OrbMol-v2, 2 runs (3 to 4 atoms): 14 to 17 s each on 4 vCPUs (AMD EPYC).", "PBE0-D3(BJ) relaxations and vibrations, in the DFT code, 3 runs (1 to 4 atoms): 4 to 31 s each on 4 vCPUs (AMD EPYC).", "single points in four functionals, with PBE0's charges and bond orders, in the DFT code, 3 runs (1 to 4 atoms): 3 to 12 s each on 4 vCPUs (AMD EPYC).", "CCSD(T) in a triple-zeta basis, and MP2 in a quadruple-zeta one, in the DFT code, 3 runs (1 to 4 atoms): 4 to 9 s each on 4 vCPUs (AMD EPYC).", "PBE0-D3(BJ) single points of the two unrelaxed fragments, in the DFT code (3 atoms): 5 s on 4 vCPUs (AMD EPYC)."]}